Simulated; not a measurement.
{"series": "a molecule that passivates one dangling bond and frees an H atom (at H158, a dangling bond on Si, backed by three C) in a stack of Al₂O₃ on 4H-SiC(0001), by the molecule", "what_changes": "the molecule", "about": "These values are gathered from the members' own records, and the series may have further members that aren't given here. A pair of members is compared in the methods that have both. The methods disagree on it if two put it in opposite orders, each by more than any stated margin, and it's otherwise too close to tell if one is within that margin. Signs are counted likewise. A percentage is null where the mean size is within the margin. Agreement between methods doesn't show that they're right.", "quantities": [{"quantity": "the barrier from the start, in eV", "methods_and_checks": ["Plane-wave PAW DFT, with waves that fade out about a cutoff of 510 eV and end at 561, the one k-point (¼, ¼, ¼) and 0.01 eV of Gaussian smearing. A learned potential proposed each route, and r²SCAN and HSE06 each relaxed its ends and its elastic band, unless a member's note says otherwise. The other hybrids are single points on HSE06's path, and the other functionals on r²SCAN's. Each member has its own lowest route, so the partner atoms can differ, as well as what the series changes. A route has a start and an end. Each is this route's own local minimum, with the reactants or the products side by side, and their lowest form can lie well under it. A site alone was relaxed once from the clean stack's structure, with no search for lower forms. Against 10 measured activation energies of H₂'s reaction with dangling bonds and of the H's loss, with zero-point terms, HSE06 was 0.35 eV off on average (16% of their size). That missed our marks, but beat predicting no change between like cases. The others' mean misses were: HISS 0.36 eV (17%), r²SCAN 0.39 eV (18%). At the Si and Ge of a channel, its barriers counted from H₂ in the gas were on average 0.33 eV too low (21%), and its energies to free an H atom 0.48 eV too high (18%). Some of the measured barriers count from H₂ dissolved in the oxide, which could move that first error by 0.1 eV (6%) either way. Those are all in Si, SiGe, SiC or SiO₂, and no other material's, passivant's or step's energy was checked. On Al₂O₃ on 4H-SiC(0001): The disorder of so small a cell leaves a built-in field of about 0.9 V/nm in the film, in HSE06, which shifts its levels with depth."], "members": [{"member": "HCl", "note": "In HSE06 and r²SCAN the start reacted as it relaxed, so it was relaxed again with Si143–Cl286 held apart, at about a learned potential's distance. It is no minimum, and energies that count from it depend on that distance. In HSE06 and r²SCAN the program warned that the band's barrier is doubtful. In HSE06 and r²SCAN no point of the path is higher than its start, which stands for the top. In HSE06 and r²SCAN the path dips at least 0.09 eV under its end on that side of the top, so the barrier from that dip is higher.", "HSE06": 0.0, "HISS": 0.0, "LC-ωPBE": 0.0, "r²SCAN": 0.0, "r²SCAN+rVV10": 0.0, "RPBE": 0.0}, {"member": "HF"}, {"member": "H₂", "HSE06": 0.56, "HISS": 0.54, "LC-ωPBE": 0.52, "r²SCAN": 0.52, "r²SCAN+rVV10": 0.51, "RPBE": 0.65}, {"member": "H₂O", "note": "In HSE06 and r²SCAN the program warned that an end may lie above its minimum, which would make the barrier from it too low. In HSE06 the path from the start has to climb at least 2.50 eV out of a well past the top, which is more than its barrier. So no rate is given that way. In HSE06 the path passes a well of at least 2.50 eV, so it is more than one step, and only one of its tops was climbed. In HSE06 and r²SCAN the path dips at least 2.37 eV under its end on that side of the top, so the barrier from that dip is higher. In r²SCAN the path from the start has to climb at least 2.72 eV out of a well past the top, which is more than its barrier. So no rate is given that way. In r²SCAN the path passes a well of at least 2.72 eV, so it is more than one step, and only one of its tops was climbed.", "HSE06": 0.27, "HISS": 0.47, "LC-ωPBE": 0.65, "r²SCAN+rVV10": 0.25, "RPBE": 0.03}, {"member": "NH₃", "note": "In HSE06 and r²SCAN the program warned that an end may lie above its minimum, which would make the barrier from it too low. In HSE06 the path from the end has to climb at least 2.85 eV out of a well past the top, which is more than its barrier. So no rate is given that way. In HSE06 the path passes a well of at least 2.85 eV, so it is more than one step, and only one of its tops was climbed. In HSE06 the path dips at least 2.34 eV under its start on that side of the top, so the barrier from that dip is higher. In r²SCAN the path from the end has to climb at least 2.93 eV out of a well past the top, which is more than its barrier. So no rate is given that way. In r²SCAN the path passes a well of at least 2.93 eV, so it is more than one step, and only one of its tops was climbed. In r²SCAN the path dips at least 2.50 eV under its start on that side of the top, so the barrier from that dip is higher. The two paths differ in whether O226–Al268 changes, so some of the functionals' spread may come from that.", "HSE06": 0.73, "HISS": 1.0, "LC-ωPBE": 0.87, "r²SCAN": 0.61, "r²SCAN+rVV10": 0.56, "RPBE": 0.36}]}, {"quantity": "the reverse barrier, in eV", "methods_and_checks": ["Plane-wave PAW DFT, with waves that fade out about a cutoff of 510 eV and end at 561, the one k-point (¼, ¼, ¼) and 0.01 eV of Gaussian smearing. A learned potential proposed each route, and r²SCAN and HSE06 each relaxed its ends and its elastic band, unless a member's note says otherwise. The other hybrids are single points on HSE06's path, and the other functionals on r²SCAN's. Each member has its own lowest route, so the partner atoms can differ, as well as what the series changes. A route has a start and an end. Each is this route's own local minimum, with the reactants or the products side by side, and their lowest form can lie well under it. A site alone was relaxed once from the clean stack's structure, with no search for lower forms. Against 10 measured activation energies of H₂'s reaction with dangling bonds and of the H's loss, with zero-point terms, HSE06 was 0.35 eV off on average (16% of their size). That missed our marks, but beat predicting no change between like cases. The others' mean misses were: HISS 0.36 eV (17%), r²SCAN 0.39 eV (18%). At the Si and Ge of a channel, its barriers counted from H₂ in the gas were on average 0.33 eV too low (21%), and its energies to free an H atom 0.48 eV too high (18%). Some of the measured barriers count from H₂ dissolved in the oxide, which could move that first error by 0.1 eV (6%) either way. Those are all in Si, SiGe, SiC or SiO₂, and no other material's, passivant's or step's energy was checked. On Al₂O₃ on 4H-SiC(0001): The disorder of so small a cell leaves a built-in field of about 0.9 V/nm in the film, in HSE06, which shifts its levels with depth."], "members": [{"member": "HCl", "note": "In HSE06 and r²SCAN the start reacted as it relaxed, so it was relaxed again with Si143–Cl286 held apart, at about a learned potential's distance. It is no minimum, and energies that count from it depend on that distance. In HSE06 and r²SCAN the program warned that the band's barrier is doubtful. In HSE06 and r²SCAN no point of the path is higher than its start, which stands for the top. In HSE06 and r²SCAN the path dips at least 0.09 eV under its end on that side of the top, so the barrier from that dip is higher.", "HSE06": 0.72, "LC-ωPBE": 0.87, "r²SCAN": 0.76, "RPBE": 0.6}, {"member": "HF", "HSE06": 0.81, "HISS": 0.84, "r²SCAN": 0.76, "r²SCAN+rVV10": 0.76, "RPBE": 0.72}, {"member": "H₂", "HSE06": 0.08, "HISS": 0.1, "LC-ωPBE": 0.15, "r²SCAN": 0.08, "r²SCAN+rVV10": 0.08, "RPBE": 0.1}, {"member": "H₂O", "note": "In HSE06 and r²SCAN the program warned that an end may lie above its minimum, which would make the barrier from it too low. In HSE06 the path from the start has to climb at least 2.50 eV out of a well past the top, which is more than its barrier. So no rate is given that way. In HSE06 the path passes a well of at least 2.50 eV, so it is more than one step, and only one of its tops was climbed. In HSE06 and r²SCAN the path dips at least 2.37 eV under its end on that side of the top, so the barrier from that dip is higher. In r²SCAN the path from the start has to climb at least 2.72 eV out of a well past the top, which is more than its barrier. So no rate is given that way. In r²SCAN the path passes a well of at least 2.72 eV, so it is more than one step, and only one of its tops was climbed.", "HSE06": 0.65, "HISS": 0.95, "LC-ωPBE": 1.2, "r²SCAN": 0.74, "RPBE": 0.27}, {"member": "NH₃", "note": "In HSE06 and r²SCAN the program warned that an end may lie above its minimum, which would make the barrier from it too low. In HSE06 the path from the end has to climb at least 2.85 eV out of a well past the top, which is more than its barrier. So no rate is given that way. In HSE06 the path passes a well of at least 2.85 eV, so it is more than one step, and only one of its tops was climbed. In HSE06 the path dips at least 2.34 eV under its start on that side of the top, so the barrier from that dip is higher. In r²SCAN the path from the end has to climb at least 2.93 eV out of a well past the top, which is more than its barrier. So no rate is given that way. In r²SCAN the path passes a well of at least 2.93 eV, so it is more than one step, and only one of its tops was climbed. In r²SCAN the path dips at least 2.50 eV under its start on that side of the top, so the barrier from that dip is higher. The two paths differ in whether O226–Al268 changes, so some of the functionals' spread may come from that.", "HSE06": 1.16, "HISS": 1.39, "LC-ωPBE": 1.45, "r²SCAN": 1.18, "r²SCAN+rVV10": 1.18, "RPBE": 0.97}]}, {"quantity": "the reaction energy, in eV", "methods_and_checks": ["Plane-wave PAW DFT, with waves that fade out about a cutoff of 510 eV and end at 561, the one k-point (¼, ¼, ¼) and 0.01 eV of Gaussian smearing. A learned potential proposed each route, and r²SCAN and HSE06 each relaxed its ends and its elastic band, unless a member's note says otherwise. The other hybrids are single points on HSE06's path, and the other functionals on r²SCAN's. Each member has its own lowest route, so the partner atoms can differ, as well as what the series changes. A route has a start and an end. Each is this route's own local minimum, with the reactants or the products side by side, and their lowest form can lie well under it. A site alone was relaxed once from the clean stack's structure, with no search for lower forms. Against 10 measured activation energies of H₂'s reaction with dangling bonds and of the H's loss, with zero-point terms, HSE06 was 0.35 eV off on average (16% of their size). That missed our marks, but beat predicting no change between like cases. The others' mean misses were: HISS 0.36 eV (17%), r²SCAN 0.39 eV (18%). At the Si and Ge of a channel, its barriers counted from H₂ in the gas were on average 0.33 eV too low (21%), and its energies to free an H atom 0.48 eV too high (18%). Some of the measured barriers count from H₂ dissolved in the oxide, which could move that first error by 0.1 eV (6%) either way. Those are all in Si, SiGe, SiC or SiO₂, and no other material's, passivant's or step's energy was checked. On Al₂O₃ on 4H-SiC(0001): The disorder of so small a cell leaves a built-in field of about 0.9 V/nm in the film, in HSE06, which shifts its levels with depth."], "members": [{"member": "HCl", "note": "In HSE06 and r²SCAN the start reacted as it relaxed, so it was relaxed again with Si143–Cl286 held apart, at about a learned potential's distance. It is no minimum, and energies that count from it depend on that distance. In HSE06 and r²SCAN the program warned that the band's barrier is doubtful. In HSE06 and r²SCAN no point of the path is higher than its start, which stands for the top. In HSE06 and r²SCAN the path dips at least 0.09 eV under its end on that side of the top, so the barrier from that dip is higher.", "HSE06": -0.72, "LC-ωPBE": -0.87, "r²SCAN": -0.76, "RPBE": -0.6}, {"member": "HF", "HSE06": 0.22, "LC-ωPBE": 0.15, "r²SCAN": 0.12, "r²SCAN+rVV10": 0.12, "RPBE": 0.06}, {"member": "H₂", "HSE06": 0.47, "HISS": 0.44, "LC-ωPBE": 0.37, "r²SCAN": 0.44, "RPBE": 0.55}, {"member": "H₂O", "note": "In HSE06 and r²SCAN the program warned that an end may lie above its minimum, which would make the barrier from it too low. In HSE06 the path from the start has to climb at least 2.50 eV out of a well past the top, which is more than its barrier. So no rate is given that way. In HSE06 the path passes a well of at least 2.50 eV, so it is more than one step, and only one of its tops was climbed. In HSE06 and r²SCAN the path dips at least 2.37 eV under its end on that side of the top, so the barrier from that dip is higher. In r²SCAN the path from the start has to climb at least 2.72 eV out of a well past the top, which is more than its barrier. So no rate is given that way. In r²SCAN the path passes a well of at least 2.72 eV, so it is more than one step, and only one of its tops was climbed.", "HSE06": -0.38, "HISS": -0.48, "LC-ωPBE": -0.54, "r²SCAN": -0.49, "r²SCAN+rVV10": -0.5, "RPBE": -0.24}, {"member": "NH₃", "note": "In HSE06 and r²SCAN the program warned that an end may lie above its minimum, which would make the barrier from it too low. In HSE06 the path from the end has to climb at least 2.85 eV out of a well past the top, which is more than its barrier. So no rate is given that way. In HSE06 the path passes a well of at least 2.85 eV, so it is more than one step, and only one of its tops was climbed. In HSE06 the path dips at least 2.34 eV under its start on that side of the top, so the barrier from that dip is higher. In r²SCAN the path from the end has to climb at least 2.93 eV out of a well past the top, which is more than its barrier. So no rate is given that way. In r²SCAN the path passes a well of at least 2.93 eV, so it is more than one step, and only one of its tops was climbed. In r²SCAN the path dips at least 2.50 eV under its start on that side of the top, so the barrier from that dip is higher. The two paths differ in whether O226–Al268 changes, so some of the functionals' spread may come from that.", "HSE06": -0.44, "HISS": -0.39, "LC-ωPBE": -0.58, "r²SCAN": -0.57, "r²SCAN+rVV10": -0.62, "RPBE": -0.61}]}, {"quantity": "the top's height over the separated reactants, with the site neutral, any molecule in the gas and any carrier at the band edge of 4H-SiC, in eV", "methods_and_checks": ["Plane-wave PAW DFT, with waves that fade out about a cutoff of 510 eV and end at 561, the one k-point (¼, ¼, ¼) and 0.01 eV of Gaussian smearing. A learned potential proposed each route, and r²SCAN and HSE06 each relaxed its ends and its elastic band, unless a member's note says otherwise. The other hybrids are single points on HSE06's path, and the other functionals on r²SCAN's. Each member has its own lowest route, so the partner atoms can differ, as well as what the series changes. A route has a start and an end. Each is this route's own local minimum, with the reactants or the products side by side, and their lowest form can lie well under it. A site alone was relaxed once from the clean stack's structure, with no search for lower forms. Against 10 measured activation energies of H₂'s reaction with dangling bonds and of the H's loss, with zero-point terms, HSE06 was 0.35 eV off on average (16% of their size). That missed our marks, but beat predicting no change between like cases. The others' mean misses were: HISS 0.36 eV (17%), r²SCAN 0.39 eV (18%). At the Si and Ge of a channel, its barriers counted from H₂ in the gas were on average 0.33 eV too low (21%), and its energies to free an H atom 0.48 eV too high (18%). Some of the measured barriers count from H₂ dissolved in the oxide, which could move that first error by 0.1 eV (6%) either way. Those are all in Si, SiGe, SiC or SiO₂, and no other material's, passivant's or step's energy was checked. On Al₂O₃ on 4H-SiC(0001): The disorder of so small a cell leaves a built-in field of about 0.9 V/nm in the film, in HSE06, which shifts its levels with depth."], "members": [{"member": "HCl", "note": "In HSE06 and r²SCAN the start reacted as it relaxed, so it was relaxed again with Si143–Cl286 held apart, at about a learned potential's distance. It is no minimum, and energies that count from it depend on that distance. In HSE06 and r²SCAN the program warned that the band's barrier is doubtful. In HSE06 and r²SCAN no point of the path is higher than its start, which stands for the top. In HSE06 and r²SCAN the path dips at least 0.09 eV under its end on that side of the top, so the barrier from that dip is higher.", "HSE06": 1.22, "LC-ωPBE": 1.18, "r²SCAN": 0.96, "r²SCAN+rVV10": 0.6, "RPBE": 1.94}, {"member": "HF"}, {"member": "H₂", "HSE06": 0.8, "LC-ωPBE": 0.76, "r²SCAN": 0.7, "r²SCAN+rVV10": 0.57, "RPBE": 1.15}, {"member": "H₂O", "note": "In HSE06 and r²SCAN the program warned that an end may lie above its minimum, which would make the barrier from it too low. In HSE06 the path from the start has to climb at least 2.50 eV out of a well past the top, which is more than its barrier. So no rate is given that way. In HSE06 the path passes a well of at least 2.50 eV, so it is more than one step, and only one of its tops was climbed. In HSE06 and r²SCAN the path dips at least 2.37 eV under its end on that side of the top, so the barrier from that dip is higher. In r²SCAN the path from the start has to climb at least 2.72 eV out of a well past the top, which is more than its barrier. So no rate is given that way. In r²SCAN the path passes a well of at least 2.72 eV, so it is more than one step, and only one of its tops was climbed.", "HSE06": 0.35, "HISS": 0.48, "LC-ωPBE": 0.7, "r²SCAN": 0.09, "r²SCAN+rVV10": -0.17, "RPBE": 0.57}, {"member": "NH₃", "note": "In HSE06 and r²SCAN the program warned that an end may lie above its minimum, which would make the barrier from it too low. In HSE06 the path from the end has to climb at least 2.85 eV out of a well past the top, which is more than its barrier. So no rate is given that way. In HSE06 the path passes a well of at least 2.85 eV, so it is more than one step, and only one of its tops was climbed. In HSE06 the path dips at least 2.34 eV under its start on that side of the top, so the barrier from that dip is higher. In r²SCAN the path from the end has to climb at least 2.93 eV out of a well past the top, which is more than its barrier. So no rate is given that way. In r²SCAN the path passes a well of at least 2.93 eV, so it is more than one step, and only one of its tops was climbed. In r²SCAN the path dips at least 2.50 eV under its start on that side of the top, so the barrier from that dip is higher. The two paths differ in whether O226–Al268 changes, so some of the functionals' spread may come from that.", "HSE06": 1.12, "HISS": 1.2, "LC-ωPBE": 1.19, "r²SCAN": 0.81, "r²SCAN+rVV10": 0.48, "RPBE": 1.61}]}, {"quantity": "the reaction energy between the separated reactants and products, in eV", "methods_and_checks": ["Plane-wave PAW DFT, with waves that fade out about a cutoff of 510 eV and end at 561, the one k-point (¼, ¼, ¼) and 0.01 eV of Gaussian smearing. A learned potential proposed each route, and r²SCAN and HSE06 each relaxed its ends and its elastic band, unless a member's note says otherwise. The other hybrids are single points on HSE06's path, and the other functionals on r²SCAN's. Each member has its own lowest route, so the partner atoms can differ, as well as what the series changes. A route has a start and an end. Each is this route's own local minimum, with the reactants or the products side by side, and their lowest form can lie well under it. A site alone was relaxed once from the clean stack's structure, with no search for lower forms. Against 10 measured activation energies of H₂'s reaction with dangling bonds and of the H's loss, with zero-point terms, HSE06 was 0.35 eV off on average (16% of their size). That missed our marks, but beat predicting no change between like cases. The others' mean misses were: HISS 0.36 eV (17%), r²SCAN 0.39 eV (18%). At the Si and Ge of a channel, its barriers counted from H₂ in the gas were on average 0.33 eV too low (21%), and its energies to free an H atom 0.48 eV too high (18%). Some of the measured barriers count from H₂ dissolved in the oxide, which could move that first error by 0.1 eV (6%) either way. Those are all in Si, SiGe, SiC or SiO₂, and no other material's, passivant's or step's energy was checked. On Al₂O₃ on 4H-SiC(0001): The disorder of so small a cell leaves a built-in field of about 0.9 V/nm in the film, in HSE06, which shifts its levels with depth."], "members": [{"member": "HCl", "note": "In HSE06 and r²SCAN the start reacted as it relaxed, so it was relaxed again with Si143–Cl286 held apart, at about a learned potential's distance. It is no minimum, and energies that count from it depend on that distance. In HSE06 and r²SCAN the program warned that the band's barrier is doubtful. In HSE06 and r²SCAN no point of the path is higher than its start, which stands for the top. In HSE06 and r²SCAN the path dips at least 0.09 eV under its end on that side of the top, so the barrier from that dip is higher.", "HSE06": 0.31, "HISS": 0.15, "LC-ωPBE": 0.13, "r²SCAN": 0.19, "r²SCAN+rVV10": -0.09, "RPBE": 0.95}, {"member": "HF", "HSE06": -0.59, "HISS": -0.74, "LC-ωPBE": -0.76, "r²SCAN": -0.73, "r²SCAN+rVV10": -0.83, "RPBE": -0.25}, {"member": "H₂", "HSE06": 0.64, "HISS": 0.56, "LC-ωPBE": 0.53, "r²SCAN": 0.74, "r²SCAN+rVV10": 0.71}]}]}